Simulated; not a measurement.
{"formula": "Cs2LiYF6", "space_group": "Fm-3m", "property": "relaxed structure and formation energy", "method": {"name": "r²SCAN", "program": "dft", "known_error": "On oxides and halides in our tests, it missed measured formation enthalpies by 0.07 eV per atom and volumes by 1% on average. Its competing phases and elements may have used any of our builds. Put on one zero, their energies agreed within 0.13 meV per atom in nine of ten, but about one magnetic run in fifty ended in another state."}, "notes": ["A learned potential took the relaxation's first steps, and DFT finished it. No distortion of lower symmetry was looked for, except any that an order of spins or orbitals brings, so the crystal may be unstable against one.", "The hull is built from a list of measured and predicted phases of these elements, in the same method. Most of those were relaxed by a learned potential and then loosely by DFT, which in a few left the potential's cell as it was.", "In our tests the cohesive energies of 22 transition metals missed by 0.4 eV per atom on average, and a compound carries its elements' errors in proportion.", "The formation energy is relative to bcc Cs, bcc Li, hcp Y (ferromagnetic in r²SCAN, unlike the real metal; the moments lower that metal by about 40 meV per Y atom) and F₂ molecules.", "Our list of phases has no other structure of this formula, so none was compared.", "The relaxed crystal is itself among the listed phases, one from the Materials Project.", "The gap of a halide in r²SCAN is typically 25 to 35% too narrow, by our tests."], "structure": {"cell": {"a": 8.8}, "sites": [["Cs", "8c", 0.25, 0.25, 0.25], ["Li", "4a", 0, 0, 0], ["Y", "4b", 0.5, 0.5, 0.5], ["F", "24e", 0.2514, 0, 0]], "relaxed_in": "r²SCAN", "before_relaxation": {"source": "a calculated one from the Materials Project", "space_group": "Fm-3m", "cell": {"a": 8.962}, "sites": [["Cs", "8c", 0.25, 0.25, 0.25], ["Li", "4a", 0, 0, 0], ["Y", "4b", 0.5, 0.5, 0.5], ["F", "24e", 0.2533, 0, 0]]}}, "values": {"formation_energy_eV_per_atom": -3.588, "energy_above_hull_meV_per_atom": 31, "cohesive_energy_eV_per_atom": 4.82, "band_gap_eV": 8.52, "gap_is_direct": true, "least_direct_gap_eV": 8.52, "density_g_per_cm3": 4.64, "volume_Å3_per_atom": 17.04, "magnetic_order": "none", "dimensions_of_bonding": 3, "is_polar": false, "nearest_neighbours_Å": {"Y–F": 2.19, "Li–F": 2.21, "Cs–F": 3.11}, "neighbours": {"Cs": "12 F at 3.11 Å [CsF₁₂ cuboctahedron]", "Li": "6 F at 2.21 Å [LiF₆ octahedron]", "Y": "6 F at 2.19 Å [YF₆ octahedron]", "F": "1 Y at 2.19 Å, 1 Li at 2.21 Å and 4 Cs at 3.11 Å"}, "shortest_distances_of_other_pairs_Å": {"Cs–Li": 3.81, "Cs–Y": 3.81}, "lowest_mixture_of_other_formulas": [{"formula": "Cs3YF6", "space_group": "C2/c", "share_of_atoms": 0.625, "formation_energy_eV_per_atom": -3.573, "structure_is_by_analogy": true}, {"formula": "LiF", "space_group": "Fm-3m", "share_of_atoms": 0.2, "formation_energy_eV_per_atom": -3.171, "structure_is_from": "the Materials Project"}, {"formula": "CsY3F10", "space_group": "P6_3mc", "share_of_atoms": 0.175, "formation_energy_eV_per_atom": -4.297, "structure_is_by_analogy": true}], "energy_above_that_mixture_meV_per_atom": 31}, "notes_on_the_results": {"notes": ["Through its 6 F, Li shares corners with 6 Y. Through its 6 F, Y shares corners with 6 Li. That count leaves out Cs.", "No moments survive from a start with parallel spins.", "The band gap is direct, at Γ."]}, "run_times": {"relaxation_and_ground_state": ["The learned potential PET-MAD, first guess at the structure, which DFT may not use (10 atoms): 13 s on 4 vCPUs (AMD EPYC).", "r²SCAN single point, 2 runs (10 atoms): 6 s (6×6×6 k-mesh) and 8 s (4×4×4 k-mesh, spin-polarised) on 4 vCPUs (Intel Xeon).", "r²SCAN relaxation (10 atoms, 4×4×4 k-mesh, 5 steps): 9 s on 4 vCPUs (Intel Xeon).", "r²SCAN single point with band energies, 2 runs (10 atoms, 4×4×4 k-mesh): 6 s (bands at 20 k-points) and 9 s (bands at 32 k-points) on 4 vCPUs (Intel Xeon).", "Together these used 3.4 vCPU-minutes."]}}